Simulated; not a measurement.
{"formula": "KNdW2O8", "space_group": "C2/m", "property": "lattice thermal conductivity", "of": {"temperature_K": 600}, "method": {"name": "the phonons' Boltzmann equation with three-phonon, four-phonon and isotope scattering, and wave-like tunnelling between branches, on forces from r²SCAN", "program": "Our DFT code, phono3py 4.13 and FourPhonon 1.3, with our own scripts for the force constants", "known_error": "In our test of r²SCAN near 300 K on 7 crystals with such strongly damped phonons, it was typically a factor of 1.4 from the measured value, and mostly too low."}, "notes": ["The conductivity is a mean over directions, for the perfect lattice as it is at 0 K, whether or not that survives to this temperature.", "The force constants were fitted to the forces in 70 randomly displaced supercells, with Born charges found by perturbation theory in our DFT code with r²SCAN.", "The strongest bonds set the cubic forces' share, which says little of a loosely held atom.", "The carriers' medians are weighted by the heat that each mode carries, and that of the free path needn't be the product of the other two. These medians follow whichever modes still carry the heat, so more scattering can raise them.", "Branches are counted from the lowest at each wavevector.", "The phonons' mesh has 250 wavevectors, and a listed mode's share of the heat is that of all its equivalent wavevectors together. The modes nearest Γ also stand for the longer waves that the mesh misses, so their shares, and those of the lowest frequencies, depend on the mesh.", "Tunnelling between branches is in the conductivity, and is left out of the shares of the heat and of the medians.", "The 4f levels of Nd, which scatter phonons and hold heat in a real crystal, are left out.", "An element's sites are numbered in the order in which the structure lists them.", "Wavevectors q are in the reciprocal axes of the conventional cell.", "Our tests of these vibrations against measurement had no crystal with a partly filled 4f shell in the core.", "The values leave out spin–orbit coupling.", "The remaining notes are on the crystal's structure and ground state.", "Nd is calculated as trivalent, with its 4f electrons held in the core, so their moment and levels are left out. Its PAW file is pslibrary's, regenerated with an added f projector that was set by agreement with VASP.", "The gap in r²SCAN is usually too narrow, but the 4f levels that are left out, above all Pr's and Tb's, can really lie inside a wide gap, and make the real one narrower still.", "The ground state's values with spin–orbit coupling are our DFT code's without it, plus the changes that VASP finds in r²SCAN, since our DFT code can't add it with our PAW files that hold 4f electrons in the core."], "caution": "Some of these results are doubtful; see the notes after them.", "values": {"conductivity_W_per_m_K": 1.6, "conductivity_by_axis_W_per_m_K": {"a": 1.7, "b": 1.5, "c": 1.7}, "principal_conductivities_W_per_m_K": [1.5, 1.5, 1.7], "isotopically_pure_conductivity_W_per_m_K": 1.6, "conductivity_in_100_nm_grains_W_per_m_K": 1.4, "conductivity_by_axis_within_one_100_nm_grain_W_per_m_K": {"a": 1.5, "b": 1.3, "c": 1.5}, "frequency_below_which_heat_is_carried_in_100_nm_grains_cm-1": {"50%": 52, "90%": 412}, "percent_of_heat_by_the_lowest_three_branches_in_100_nm_grains": 69, "lattice_thermal_diffusivity_mm2_per_s": 0.58, "isochoric_heat_capacity_MJ_per_m3_K": 2.72, "heat_carriers": {"median_free_path_nm": 12, "median_speed_km_per_s": 2.3, "median_lifetime_ps": 4.0, "percent_of_heat_capacity_that_carries_half_the_heat": 0.7}, "frequency_below_which_heat_is_carried_cm-1": {"50%": 49, "90%": 322}, "percent_of_heat_by_frequency_cm-1": {"0 to 100": 81, "100 to 200": 7, "200 to 300": 2, "300 to 400": 1, "400 to 500": 1, "500 to 600": 0, "600 to 700": 2, "700 to 800": 2, "over 800": 4}, "percent_of_heat_by_branch": {"1": 28, "2": 26, "3": 20, "4": 3, "5": 2, "6": 1, "7 to 72": 20}, "modes_that_carry_the_most_heat": [{"branch": 1, "at": "q = (1/5, 0, 0)", "equivalent_wavevectors": 2, "frequency_cm-1": 20, "speed_km_per_s": 2.5, "lifetime_ps": 30, "percent_of_heat": 3.2}, {"branch": 1, "at": "q = (1/5, 1/5, −1/5)", "equivalent_wavevectors": 4, "frequency_cm-1": 26, "speed_km_per_s": 2.3, "lifetime_ps": 20, "percent_of_heat": 3.1}, {"branch": 3, "at": "q = (0, 1/5, 0)", "equivalent_wavevectors": 2, "frequency_cm-1": 31, "speed_km_per_s": 4.9, "lifetime_ps": 11, "percent_of_heat": 3.0}, {"branch": 2, "at": "q = (1/5, 0, −1/5)", "equivalent_wavevectors": 2, "frequency_cm-1": 24, "speed_km_per_s": 2.6, "lifetime_ps": 22, "percent_of_heat": 2.9}, {"branch": 3, "at": "q = (1/5, 0, −1/5)", "equivalent_wavevectors": 2, "frequency_cm-1": 41, "speed_km_per_s": 4.2, "lifetime_ps": 8.1, "percent_of_heat": 2.7}, {"branch": 3, "at": "q = (1/5, 0, 0)", "equivalent_wavevectors": 2, "frequency_cm-1": 39, "speed_km_per_s": 4.6, "lifetime_ps": 6.7, "percent_of_heat": 2.4}, {"branch": 1, "at": "q = (1/5, 1/5, 0)", "equivalent_wavevectors": 4, "frequency_cm-1": 24, "speed_km_per_s": 2.3, "lifetime_ps": 16, "percent_of_heat": 2.2}, {"branch": 2, "at": "q = (0, 1/5, 0)", "equivalent_wavevectors": 2, "frequency_cm-1": 18, "speed_km_per_s": 2.9, "lifetime_ps": 22, "percent_of_heat": 2.0}], "heat_capacity_weighted_anharmonic_linewidth_percent_of_frequency": 5.0, "cubic_forces_at_classical_thermal_displacements_percent_of_harmonic": 20, "four_phonon_percent_of_heat_carrying_phonons_scattering": 12, "tunnelling_percent_of_conductivity": 27}, "structure": {"cell": {"a": 10.217, "b": 10.813, "c": 7.51, "beta": 126.16}, "sites": [["K", "4i", 0.1885, 0, 0.5253], ["Nd", "4g", 0, 0.1957, 0], ["W", "4h", 0, 0.3352, 0.5], ["W", "4i", 0.2996, 0, 0.0558], ["O", "4i", 0.0768, 0, 0.896], ["O", "4i", 0.4846, 0, 0.6584], ["O", "8j", 0.0453, 0.2359, 0.3553], ["O", "8j", 0.1695, 0.373, 0.0659], ["O", "8j", 0.2185, 0.3742, 0.736]], "relaxed_in": "r²SCAN", "starting_structure": "a measured one from the Crystallography Open Database"}, "ground_state": {"method": "r²SCAN", "program": "our DFT code", "energy_above_hull_meV_per_atom": 0, "magnetic_order_without_4f_moments": "none"}, "notes_on_the_results": {"notes": ["The direction of the lowest principal value lies along b.", "The conductivity would be 11% higher without four-phonon scattering, and unchanged in the relaxation-time approximation.", "Our own correction for the longest sound waves, which phono3py's mesh samples poorly, gives 12% of the conductivity.", "The grains' walls are taken to scatter every phonon. The conductivity in grains includes 0.43 W/(m K) of tunnelling, which was calculated again with the walls' scattering added to the modes' widths. The values by axis within one grain include tunnelling.", "Tunnelling isn't calculated again for the mean values without four-phonon scattering and with one isotope of each element, but is held at 0.43 W/(m K).", "By the fitted force constants, the lowest optical mode at Γ is 57 cm⁻¹, with 33% of its kinetic energy on Nd, 26% on W (21% on W1), 22% on O (15% on O3) and 19% on K; and the lowest mode of the waves that double the cell, at q = (0, 0, 1/2), is 44 cm⁻¹, moving the atoms mostly along b, with 50% of its kinetic energy on W (35% on W2 and 15% on W1), 22% on Nd, 15% on K and 14% on O. A mode can be low because its atoms are heavy, so these shares needn't show which atom is held most loosely.", "At 600 K its phonons are strongly damped. Heat then also shifts their frequencies, which is left out, and can change the value by a third or more.", "A separate calculation of its harmonic spectrum, by frozen waves, found no imaginary mode at its own wavevectors."]}, "run_times": {"this_property": ["Drawing of randomly displaced supercells: 2 s on 4 vCPUs (AMD EPYC).", "Our DFT code, r²SCAN single point, 72 runs: from 6 s (96 atoms, 2 k-points) to 46 s (120 atoms, 9 k-points) on 16 vCPUs, summing to 17 min.", "Our DFT code, r²SCAN single point, 2 runs (72 atoms, 2 k-points): 17 s each on 4 vCPUs (AMD EPYC).", "Our DFT code, r²SCAN DFPT permittivity and Born charges with their ground state (24 atoms, 3×3×3 k-mesh, 4×4×4 k-mesh for the field's response in a reduced basis): 2.7 min on 16 vCPUs (AMD EPYC).", "phono3py and FourPhonon, phonon Boltzmann transport with three-phonon scattering and randomly sampled four-phonon processes, after a fit of force constants to given forces (24 atoms, 250 three-phonon q-points): 9.0 min on 16 vCPUs (AMD EPYC).", "Together these used 7.8 vCPU-hours."]}}